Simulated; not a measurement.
{"formula": "Eu(HF)(BF4)2F", "space_group": "P2_1/m", "property": "relaxed structure and formation energy", "method": {"name": "r²SCAN", "program": "dft", "known_error": "On oxides and halides in our tests, it missed measured formation enthalpies by 0.07 eV per atom and volumes by 1% on average. Its competing phases and elements may have used any of our builds. Put on one zero, their energies agreed within 0.13 meV per atom in nine of ten, but about one magnetic run in fifty ended in another state."}, "notes": ["A learned potential took the relaxation's first steps, and DFT finished it. No distortion of lower symmetry was looked for, except any that an order of spins or orbitals brings, so the crystal may be unstable against one.", "The hull is built from a list of measured and predicted phases of these elements, in the same method. Most of those were relaxed by a learned potential and then loosely by DFT, which in a few left the potential's cell as it was.", "A label such as B1 counts that element's sites, in the structure's order.", "Our list of phases has no other structure of this formula, so none was compared.", "r²SCAN puts Eu's filled 4f levels too high, which narrows the gap of a compound of divalent Eu or closes it, and its volume can be 5% too small. It also binds trivalent Eu too weakly, by about 0.6 eV for each Eu atom beyond its usual error, in our test against measurement.", "Beside the open 4f shell of trivalent Ce, Eu or Yb, the gap in r²SCAN usually opens at the 4f levels, and was 4 to 8 times too narrow in our tests on five oxides.", "r²SCAN can choose the wrong magnetic order, or give one to a crystal that really has none."], "caution": "Some of these results are doubtful; see the notes after them.", "values": {"formation_energy_eV_per_atom": -3.138, "energy_above_hull_meV_per_atom": 0, "cohesive_energy_eV_per_atom": 4.97, "band_gap_eV": 0.74, "gap_is_direct": true, "least_direct_gap_eV": 0.74, "density_g_per_cm3": 3.72, "volume_Å3_per_atom": 11.62, "magnetic_order": "ferromagnetic", "kind_of_order_is_decided_in_this_method": false, "net_moment_μB_per_formula_unit": 6.0, "dimensions_of_bonding": 3, "is_polar": false, "nearest_neighbours_Å": {"H–F": 0.96, "B–F": 1.35, "Eu–F": 2.2}, "neighbours": {"Eu": "9 F at 2.20 to 2.49 Å", "B1 and B2": "4 F at 1.35 to 1.42 Å", "H": "1 F at 0.96 Å, facing 1 F at 1.50 Å (F–H···F 176°)", "F1": "2 Eu at 2.20 Å (180° apart)", "F2, F4, F7 and F8": "1 B at 1.40 to 1.42 Å and 1 Eu at 2.39 to 2.49 Å", "F3 and F5": "1 B at 1.35 to 1.39 Å", "F6": "1 H at 0.96 Å and 1 Eu at 2.46 Å"}, "lowest_mixture_of_other_formulas": [{"formula": "BF3", "space_group": "P2_1/c", "share_of_atoms": 0.571, "formation_energy_eV_per_atom": -2.998, "structure_is_from": "the Materials Project"}, {"formula": "EuF3", "space_group": "Pnma", "share_of_atoms": 0.286, "formation_energy_eV_per_atom": -3.992, "structure_is_from": "the Materials Project"}, {"formula": "HF", "space_group": "Cmc2_1", "share_of_atoms": 0.143, "formation_energy_eV_per_atom": -1.647, "structure_is_from": "our own calculations"}], "energy_above_that_mixture_meV_per_atom": -49}, "structure": {"cell": {"a": 7.063, "b": 5.773, "c": 8.676, "beta": 113.14}, "sites": [["Eu", "2e", 0.2317, 0.25, 0.155], ["B", "2e", 0.4208, 0.25, 0.8098], ["B", "2e", 0.7403, 0.25, 0.5498], ["H", "2e", 0.9397, 0.25, 0.3544], ["F", "2a", 0, 0, 0], ["F", "2e", 0.2756, 0.25, 0.8842], ["F", "2e", 0.3301, 0.25, 0.6401], ["F", "2e", 0.5692, 0.25, 0.3975], ["F", "2e", 0.9198, 0.25, 0.5199], ["F", "2e", 0.9421, 0.25, 0.2444], ["F", "4f", 0.2631, 0.5527, 0.3567], ["F", "4f", 0.4507, 0.5521, 0.1315]], "relaxed_in": "r²SCAN", "before_relaxation": {"source": "a guess, made by putting other elements into another crystal's structure, and relaxing or resizing it with learned potentials", "space_group": "P2_1/m", "cell": {"a": 7.09, "b": 5.86, "c": 8.789, "beta": 112.64}, "sites": [["Eu", "2e", 0.2248, 0.25, 0.1573], ["B", "2e", 0.4304, 0.25, 0.8164], ["B", "2e", 0.7311, 0.25, 0.5478], ["H", "2e", 0.9463, 0.25, 0.3627], ["F", "2a", 0, 0, 0], ["F", "2e", 0.295, 0.25, 0.9002], ["F", "2e", 0.3262, 0.25, 0.6499], ["F", "2e", 0.5542, 0.25, 0.4032], ["F", "2e", 0.9052, 0.25, 0.5092], ["F", "2e", 0.9513, 0.25, 0.2533], ["F", "4f", 0.2629, 0.5541, 0.358], ["F", "4f", 0.4405, 0.5542, 0.1334]]}}, "notes_on_the_results": {"notes": ["Through its 9 F, Eu shares corners with 2 Eu and 6 B. Through its 4 F, each B shares corners with 3 Eu.", "The formation energy is relative to distorted bcc Eu (antiferromagnetic in r²SCAN), α-rhombohedral B, H₂ molecules and F₂ molecules.", "Its Eu has a moment of about 6 μB, which marks it as trivalent, or nearly so. The real trivalent ion has no moment in its ground state, since its orbital moment, which is left out here, cancels its spin. r²SCAN also puts its one empty majority-spin 4f level at or just above the Fermi level, which closes any real gap or makes it far too narrow.", "The magnetic order is undecided, since the lowest states are too close to rank with confidence.", "The band gap is direct, at Γ. Both edges of the gap belong to the majority spin."]}, "run_times": {"relaxation_and_ground_state": ["The learned potential PET-OMat, first guess at the structure, which DFT may not use (28 atoms): 11 s on 4 vCPUs (AMD EPYC).", "r²SCAN single point, 17 runs (spin-polarised): from 9 s (28 atoms, 64 k-points, light settings) to 86 s (28 atoms, 192 k-points) on 16 vCPUs, summing to 6.6 min.", "r²SCAN relaxation, 2 runs (spin-polarised): 24 s (56 atoms, 36 k-points, 2 steps) and 39 s (28 atoms, 60 k-points, 6 steps) on 16 vCPUs.", "r²SCAN single point with band energies, 2 runs (28 atoms, 192 k-points, spin-polarised): 23 s (bands at 5 k-points) and 47 s (bands at 128 k-points) on 16 vCPUs (AMD EPYC).", "Together these used 2.4 vCPU-hours."]}}